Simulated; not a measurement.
{"formula": "Ca(PF6)2", "space_group": "P-4m2", "property": "spin–orbit splittings at the band edges", "method": {"name": "r²SCAN with spin–orbit coupling", "program": "dft", "known_error": "In our tests on 11 semiconductors with no atom heavier than tellurium, r²SCAN's split-off energies were typically 5% under the measured ones (in Carrier and Wei, arXiv:cond-mat/0403409), while its gaps are usually too narrow, and its spin splittings have had only one test against measurement (Sakano et al., arXiv:1205.3005)."}, "notes": ["The bands, and so the gap, were made self-consistent with spin–orbit coupling, with no atom moved.", "The remaining notes are on the crystal's structure and ground state.", "The gap of a halide in r²SCAN+rVV10 is typically 25 to 35% too narrow, by our tests."], "values": {"r²SCAN_gap_without_the_coupling_eV": 8.84, "r²SCAN_gap_with_the_coupling_eV": 8.84, "valence_top_at": "M", "conduction_bottom_at": "Γ", "valence_spin_splitting_meV": 0, "valence_spin_splitting_coefficient_α_eV_Å": "under 0.05", "conduction_spin_splitting_meV": 0, "conduction_spin_splitting_coefficient_α_eV_Å": "under 0.05"}, "structure": {"cell": {"a": 5.118, "c": 7.269}, "sites": [["Ca", "1a", 0, 0, 0], ["P", "2g", 0, 0.5, 0.2537], ["F", "2g", 0, 0.5, 0.0209], ["F", "2g", 0, 0.5, 0.4673], ["F", "8l", 0.2203, 0.2743, 0.2398]], "relaxed_in": "r²SCAN+rVV10", "starting_structure": "a calculated one, made by putting other elements into a structure from the Materials Project or the Crystallography Open Database and relaxing it with the learned potential PET-OMat"}, "ground_state": {"method": "r²SCAN+rVV10", "program": "dft", "energy_above_hull_meV_per_atom": 21, "magnetic_order": "none"}, "notes_on_the_results": {"notes": ["Without the coupling, neither edge is a threefold level that lies clear of the other bands, so no split-off energy is given.", "Spins at the valence edge: the band's two branches lie within 1 meV of each other. Near M they have no splitting that is linear in k, or one with a coefficient under 0.05 eV Å.", "Spins at the conduction edge: the band's two branches lie within 1 meV of each other. Near Γ they have no splitting that is linear in k, or one with a coefficient under 0.05 eV Å."]}, "run_times": {"this_property": ["r²SCAN single point, 2 runs (15 atoms): 7 s (64 k-points) and 21 s (192 k-points) on 4 vCPUs.", "r²SCAN single point with band energies, 2 runs (15 atoms, 64 k-points): 9 s (bands at 6 k-points) and 32 s (bands at 39 k-points) on 4 vCPUs (AMD EPYC).", "r²SCAN+SOC single point with band energies (15 atoms, 64 k-points, with a search for the band edges): 71 s on 16 vCPUs (AMD EPYC).", "Together these used 24 vCPU-minutes."]}}